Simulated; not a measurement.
{"formula": "Ca(BH4)2", "space_group": "P4_2/m", "property": "spin–orbit splittings at the band edges", "method": {"name": "r²SCAN with spin–orbit coupling", "program": "dft", "known_error": "In our tests on 11 semiconductors with no atom heavier than tellurium, r²SCAN's split-off energies were typically 5% under the measured ones (in Carrier and Wei, arXiv:cond-mat/0403409), while its gaps are usually too narrow, and its spin splittings have had only one test against measurement (Sakano et al., arXiv:1205.3005)."}, "notes": ["The bands, and so the gap, were made self-consistent with spin–orbit coupling, with no atom moved.", "The crystal has an inversion, which with time reversal keeps every level twofold, so no band's spins are split.", "The remaining notes are on the crystal's structure and ground state.", "The gap in r²SCAN is typically 20 to 30% too narrow, by our tests."], "caution": "The crystal's structure or ground state is in some doubt; see the notes after the results.", "values": {"r²SCAN_gap_without_the_coupling_eV": 5.69, "r²SCAN_gap_with_the_coupling_eV": 5.69, "valence_top_at": "M", "conduction_bottom_at": "R", "valence_spin_splitting_meV": 0, "valence_spin_splitting_coefficient_α_eV_Å": 0, "conduction_spin_splitting_meV": 0, "conduction_spin_splitting_coefficient_α_eV_Å": 0}, "structure": {"cell": {"a": 6.685, "c": 4.373}, "sites": [["Ca", "2c", 0, 0.5, 0], ["B", "4j", 0.2792, 0.1844, 0], ["H", "4j", 0.0981, 0.1734, 0], ["H", "4j", 0.3336, 0.0111, 0], ["H", "8k", 0.2733, 0.6599, 0.2742]], "relaxed_in": "r²SCAN", "starting_structure": "a calculated one from the Materials Project"}, "ground_state": {"method": "r²SCAN", "program": "dft", "energy_above_hull_meV_per_atom": 9, "magnetic_order": "none"}, "notes_on_the_results": {"notes": ["Without the coupling, neither edge is a threefold level that lies clear of the other bands, so no split-off energy is given.", "The remaining notes are on the crystal's structure and ground state.", "The crystal's relaxation began in space group P-4 with 22 atoms in the primitive cell, and ended within 0.03 Å of the higher symmetry of space group P4_2/m.", "The crystal lies 9 meV per atom above another structure of this formula, one from the Materials Project in space group Fddd."]}, "run_times": {"this_property": ["r²SCAN+SOC single point with band energies (22 atoms, 48 k-points, with a search for the band edges over many further k-points): 9 s on 16 vCPUs (AMD EPYC)."]}}